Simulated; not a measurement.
{"formula": "PdAu4", "space_group": "C2/m", "property": "Bader charges", "method": {"name": "r²SCAN, with Bader's analysis of the density", "program": "our DFT code", "known_error": "In our tests on over 100 crystals, our DFT code's and VASP's mean charges of an element differed by 0.01 e in the median, and by about 0.3 e at most, in perchlorates, where our DFT code's match a calculation with all the electrons."}, "notes": ["A Bader charge is not an oxidation state: in a salt it's usually smaller, and in an alloy it also counts how the atoms share the space.", "Our own script averages the atoms' charges, and gives any maximum of the density on a bond between two like atoms of a non-metal or metalloid to those atoms.", "Electrons between the atoms, as in an electride, count as an atom's unless the density has a maximum there.", "The values leave out spin–orbit coupling."], "caution": "The crystal's structure or ground state is in some doubt; see the notes after the results.", "values": {"mean_charges_e": {"Pd": 0.09, "Au": -0.02}, "mean_basin_volumes_Å3": {"Pd": 15.5, "Au": 17.5}}, "structure": {"cell": {"a": 7.544, "b": 4.873, "c": 4.965, "beta": 110.32}, "sites": [["Pd", "2a", 0, 0, 0], ["Au", "4i", 0.1996, 0, 0.6008], ["Au", "4i", 0.3985, 0, 0.197]], "relaxed_in": "r²SCAN", "starting_structure": "a calculated one from the Alexandria database"}, "ground_state": {"method": "r²SCAN", "program": "our DFT code", "energy_above_hull_meV_per_atom": 18, "magnetic_order": "none"}, "notes_on_the_results": {"notes": ["The remaining notes are on the crystal's structure and ground state.", "Another structure of this formula, one built by analogy in space group P4_2/m, lies 14 meV per atom below the crystal."]}, "run_times": {"this_property": ["Our DFT code, r²SCAN single point with Bader charges (5 atoms, 1,089 k-points): 26 s on 4 vCPUs (AMD EPYC)."]}}